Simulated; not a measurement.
{"formula": "Ag2Al2SeS3", "space_group": "C2", "property": "point defect", "of": {"defect": "interstitial H"}, "method": {"name": "HSE06 supercell at one k-point, with the atoms held where r²SCAN left them after a search in PBEsol, and corrected for its size", "program": "VASP 6.6.1, with our DFT code for the band gap and the permittivities, and pydefect 0.10.1 for the correction", "known_error": "Hydrogen's levels were 0.09 eV from measured ones on average in eight semiconductors."}, "notes": ["Charges from +1 to −1 were calculated, in a supercell of 48 atoms whose images lie 10.5 Å apart. There, at one mean-value k-point, away from Γ, VASP relaxed 14 defect structures with PBEsol, and then, with r²SCAN, the best at each charge that the defect held. A relaxation stops, often at its first step in the second functional, once it is predicted to gain under 4 meV more in the first or 8 meV in the second, and that gain is counted. One that runs out of steps may have up to 50 meV left. The size correction (after Kumagai and Oba) uses a static permittivity of 7.7 to 8.0 by axis.", "Only its likeliest places were calculated, so a lower one may have been missed. Only the nearest neighbours are listed, so longer bonds may be left out.", "The remaining notes are on the crystal's structure and ground state.", "r²SCAN puts Cu's and Ag's filled d levels too high, so such a compound's gap is typically 0.6 to 1.1 eV too narrow, and can close."], "caution": "Some of these results are doubtful; see the notes after them.", "structure": {"cell": {"a": 11.923, "b": 5.751, "c": 5.847, "beta": 118.53}, "sites": [["Ag", "4c", 0.1339, 0, 0.871], ["Al", "4c", 0.127, 0.5177, 0.3822], ["Se", "2a", 0, 0.2957, 0], ["S", "2b", 0, 0.7198, 0.5], ["S", "4c", 0.2508, 0.267, 0.7026]], "relaxed_in": "r²SCAN", "starting_structure": "a calculated one from the Open Quantum Materials Database"}, "values": {"host_band_gap_eV": 2.91, "stable_charges": [1, -1], "transition_levels": [{"charges": "+1/-1", "above_valence_band_eV": 1.86, "below_conduction_band_eV": 1.05}]}, "ground_state": {"method": "r²SCAN", "program": "our DFT code", "energy_above_hull_meV_per_atom": 3, "magnetic_order": "none"}, "notes_on_the_results": {"notes": ["VASP then ran HSE06 on four of the defect's structures and on the perfect cell, with the atoms held. Those are the states that were stable in r²SCAN or might become so, and the hybrid hasn't tested any other charge. The valence-band top is the perfect cell's highest level, moved by r²SCAN's step from its k-point to the true top, and the gap of 2.9 eV is HSE06's by our DFT code.", "As the Fermi level rises through the gap, the defect's charge goes from +1 to −1. (+1/−1) lies 1.86 eV above the valence-band top and 1.05 eV below the conduction-band bottom. It takes more than one electron at once (negative U), and there the charge 0 lies 0.57 eV higher.", "Counting from the valence-band top, the study from r²SCAN's energies, in the same gap, has (+1/−1) at 1.81 eV.", "At a charge of +1, it has 1 S at 1.39 Å, and one Ag atom has moved 0.9 Å away from it. At a charge of −1, it has 2 Al at 1.74 to 1.85 Å.", "HSE06 often makes so wide a gap too narrow, by a few tenths of an eV or, in the widest, by over 2 eV, so levels may lie further from one edge or both than is given, and one just inside the true gap may be missed."]}, "run_times": {"this_property": ["Our DFT code, r²SCAN single point (8 atoms, 60 k-points): 9 s on 4 vCPUs (AMD EPYC).", "Our DFT code, HSE06 single point with band energies (8 atoms, 60 k-points, bands at 3 k-points): 57 s on 16 vCPUs (AMD EPYC).", "Our DFT code, r²SCAN single point with band energies (8 atoms, 5×5×5 k-mesh, bands at 4 k-points): 13 s on 4 vCPUs (AMD EPYC).", "Our DFT code, r²SCAN DFPT Γ-point phonons, permittivity and Born charges with their ground state (8 atoms, 96 k-points, further k-points of its own for the field's response): 37 s on 16 vCPUs (AMD EPYC).", "pydefect, finite-size charge corrections, 19 runs: 2 to 3 s each on 4 vCPUs (AMD EPYC), summing to 40 s.", "Its runs, timed or not, include those on the perfect crystal, and the semilocal search for the defect's structures."]}}